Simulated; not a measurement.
{"formula": "Co3NiAs4", "space_group": "Pm", "property": "magnetic ground state among collinear orders", "method": {"name": "r²SCAN", "program": "dft", "known_error": "On metals of V to Ni other than oxides and halides in our tests, it told rightly whether a magnet has a net moment or is an antiferromagnet in 82 of 96, made strong magnets' net moments 14% too large on average, and gave moments to 13 of 22 that have no magnetic order. Its competing phases and elements may have used any of our builds. Put on one zero, their energies agreed within 0.13 meV per atom in nine of ten, but about one magnetic run in fifty ended in another state."}, "notes": ["The moments are spins alone, and a site's is that within a sphere whose radius is about 0.4 of its atom's shortest bond.", "A label such as Co1 counts that element's sites, in the structure's order.", "The polarisation is averaged over about 0.1 eV.", "Moments that are too large can reverse the polarisation's sign, as they do in iron.", "r²SCAN puts the magnetic metals Cr, Fe and Co too low in energy beside many of their compounds, so one that has been made can seem unstable, most of all where that element is among its competing phases.", "In our tests r²SCAN made most magnetic metals' net moments too large, a few by over half. A weak moment can be several times too large, and even a large one may not be real."], "caution": "Some of these results are doubtful; see the notes after them.", "values": {"magnetic_order": "ferromagnetic", "kind_of_order_is_decided_in_this_method": false, "net_moment_μB_per_formula_unit": 1.92, "magnetisation_T": 0.21, "site_moments_μB": {"Co1": 0.6, "Co2": 0.65, "Co3": 0.65, "Ni": 0.1}, "spin_polarisation_at_fermi_level_percent": 8, "list_of_orders": [{"order": "parallel spins", "energy_meV_per_magnetic_atom": 0}, {"order": "spins opposed in none of the Co1–Co2 pairs at 2.61 Å, half of the Co1–Co3 pairs at 3.07 Å, half at 3.88 Å and all of the Co1–Co1 pairs at 5.97 Å", "energy_meV_per_magnetic_atom": 13.9}, {"order": "spins opposed in none of the Co1–Co2 pairs at 2.61 Å, none of the Co1–Co3 pairs at 3.07 Å, all at 3.88 Å and all of the Co1–Co1 pairs at 5.97 Å", "energy_meV_per_magnetic_atom": 19.7}]}, "structure": {"cell": {"a": 5.153, "b": 3.519, "c": 5.966, "beta": 90.16}, "sites": [["Co", "1a", 0, 0, 0], ["Co", "1a", 0.4999, 0, 0.9277], ["Co", "1b", -0.001, 0.5, 0.4211], ["Ni", "1b", 0.4965, 0.5, 0.498], ["As", "1a", 0.2039, 0, 0.6284], ["As", "1a", 0.7124, 0, 0.2938], ["As", "1b", 0.2856, 0.5, 0.1218], ["As", "1b", 0.7917, 0.5, 0.798]], "relaxed_in": "r²SCAN", "starting_structure": "a guess, made by putting other elements into another crystal's structure, and relaxing or resizing it with learned potentials"}, "ground_state": {"method": "r²SCAN", "program": "dft", "energy_above_hull_meV_per_atom": 37}, "notes_on_the_results": {"notes": ["By their coarse meshes of k-points, the list's energies can be several meV off.", "The magnetic order is undecided, since the lowest states are too close to rank with confidence. One of them has opposed spins and no net moment, and the values are for another.", "This is the lowest state found from 25 collinear starts. The list's distances and energies, per Co, are from rougher runs with fewer k-points, on the structure relaxed from parallel spins. With the two compared states relaxed and with the full k-points, the best other state lies 3.8 meV per Co higher. The list leaves out further states, from +21 up.", "The best other state, which lay at +13.9 meV per Co in the rougher runs, has relaxed into a structure that differs from the ground state's by a strain of up to 2.0% and shifts of up to 0.11 Å. A start with parallel spins that is relaxed from there reaches no clearly lower form."]}}